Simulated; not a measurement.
{"material": "amorphous Si₅₁Al₃₉Zr₁₀ oxynitride with 39% N", "family": "silicate glasses and oxynitrides", "design": {"base": "Si", "second": "Al", "second_percent": 39, "third": "Zr", "third_percent": 10, "fourth": null, "fourth_percent": 0, "nitrogen": 39}, "nominal_atomic_percent": {"Al": 15.54, "N": 23.46, "O": 36.7, "Si": 20.32, "Zr": 3.98}, "method": "One cell of this glass, which learned potentials quenched from the melt and DFT then relaxed. One cell's values scatter about the glass's. Springs kept the hot anions from pairing. So fast a quench leaves more disorder than a real glass has, and the composition may really crystallise or unmix. VASP then calculated the cells in r²SCAN+rVV10 at one k-point, without spin. A cell counts as relaxed if no force is over 0.15 eV/Å. A learned potential proposes how the ions follow a strain or a field, and directions in which it slides are pinned. That can leave one cell's modulus a fifth too high. The moduli are Voigt's averages, an upper bound. Neighbours are counted within 1.32 times the cation's usual distance to its three nearest anions, and their means are over the cations. The mean bond length averages each kind of bond's median. The formation energy is from the elements' crystals and molecules, whose runs had their own cutoff and k-meshes, with no correction. The electrons' responses are plain r²SCAN's. The spectrum is of independent electrons on a finer mesh, with the empty bands raised by HSE06's shift. Tauc's line is fitted where α is 30,000 to 200,000 per cm, and no gap is given where it ends well below the cells' lowest transitions. The index is at 633 nm, from ε∞ in a finite field, with that spectrum's dispersion.", "check_against_measurements": {"summary": "Against measurements on dense films and bulk glasses of oxides and oxynitrides, this method's mean error, and its root-mean-square error in a change, were: density 1% low and 5% (45 cases); Young's modulus 18% low and 21% (29 cases); index 1% high and 3% (34 cases); dielectric constant κ 3% low and 37% (76 cases); Tauc gap 13% low and 23% (31 cases, and 1 with no value). Over amorphous materials of all sorts, they were 1% high and 2% for 50 bond lengths, and 1% high and 13% for 53 coordination numbers. No formation energy or thermal conductivity was compared.", "properties": {"density": {"bar": "met", "least_change_taken_as_resolved": "12%"}, "Young's modulus": {"bar": "missed, with an error in a change of 21% (23% among films), against a bar of 11% and 64% for predicting no change", "least_change_taken_as_resolved": "26%"}, "refractive index": {"bar": "missed, with an error in a change of 4.1% among films, against a bar of 3.5% and 19% for predicting no change", "least_change_taken_as_resolved": "7%"}, "dielectric constant κ": {"bar": "missed, with an error in a change of 37% (45% among films), against a bar of 15% and 90% for predicting no change", "least_change_taken_as_resolved": "57%"}, "Tauc gap": {"bar": "missed, with an error in a change of 23%, against a bar of 9% and 39% for predicting no change", "least_change_taken_as_resolved": "26%"}, "mean bond length": {"bar": "missed, with an error in a change of 2.7% among films, against a bar of 2% and 22% for predicting no change", "least_change_taken_as_resolved": "4%"}, "mean coordination number": {"bar": "missed, with an error in a change of 13% (15% among films), against a bar of 10% and 69% for predicting no change", "least_change_taken_as_resolved": "17%"}}}, "atoms_in_the_cell": {"Al": 15, "N": 23, "O": 36, "Si": 20, "Zr": 4}, "density_g_per_cm3": 3.239, "youngs_modulus_gpa": 155.137, "mean_coordination": 4.282, "mean_bond_length_angstrom": 1.81, "formation_energy_ev_per_atom": -2.294, "bulk_modulus_gpa": 114.189, "shear_modulus_gpa": 60.906, "failures": [], "structure_from_the_learned_potential": {"cubic_cell_side_angstrom": 10.448, "positions_angstrom": {"Al": [[9.734, 6.358, 10.165], [4.737, 0.761, 0.957], [2.965, 4.76, 4.052], [9.819, 7.474, 5.892], [8.257, 5.321, 5.152], [5.723, 0.459, 8.344], [7.572, 8.175, 7.337], [7.544, 0.776, 6.485], [5.533, 2.998, 0.068], [8.82, 0.719, 9.539], [2.534, 3.742, 6.802], [9.952, 2.623, 5.884], [1.856, 7.099, 3.42], [5.119, 5.628, 1.34], [0.586, 2.114, 8.854]], "N": [[9.305, 1.214, 6.81], [3.149, 0.876, 7.472], [2.88, 8.485, 6.556], [1.275, 2.83, 2.081], [8.144, 6.788, 0.554], [9.398, 4.619, 1.114], [8.682, 3.541, 4.745], [7.64, 0.864, 4.61], [0.053, 0.086, 8.826], [2.082, 1.93, 9.908], [0.665, 3.363, 7.259], [7.732, 8.885, 2.547], [4.914, 1.488, 9.634], [5.336, 7.229, 0.628], [6.624, 4.904, 2.068], [3.809, 9.827, 1.58], [4.765, 10.336, 4.328], [8.761, 6.101, 3.33], [6.019, 2.774, 3.808], [2.182, 9.086, 3.646], [3.346, 3.472, 5.221], [9.739, 5.711, 6.213], [3.493, 3.629, 8.333]], "O": [[8.808, 8.307, 4.738], [0.293, 0.4, 3.063], [4.326, 4.92, 2.892], [0.002, 8.09, 2.625], [0.589, 2.54, 4.481], [10.379, 5.423, 8.875], [0.907, 7.621, 5.101], [2.483, 4.444, 0.345], [7.328, 6.707, 6.275], [9.396, 8.673, 7.195], [7.044, 7.425, 8.746], [2.349, 9.153, 9.158], [2.604, 7.125, 1.809], [0.078, 7.897, 9.868], [3.238, 6.437, 9.295], [1.168, 9.686, 0.901], [6.297, 5.162, 4.832], [4.046, 2.479, 1.299], [3.098, 6.473, 4.707], [6.93, 9.484, 6.408], [1.367, 5.335, 3.433], [8.611, 2.54, 2.35], [4.938, 4.635, 10.298], [0.828, 10.097, 6.025], [6.346, 0.681, 1.697], [4.661, 6.35, 6.677], [2.784, 1.149, 3.608], [4.789, 9.386, 8.393], [9.581, 2.36, 9.943], [5.89, 1.477, 6.813], [8.803, 0.202, 0.729], [5.643, 7.682, 4.487], [7.245, 2.982, 0.073], [1.998, 5.625, 6.927], [7.479, 0.431, 8.488], [6.811, 9.252, 0.022]], "Si": [[3.297, 9.661, 7.822], [1.288, 1.686, 3.296], [8.875, 7.845, 3.184], [3.445, 4.874, 9.514], [0.856, 9.478, 2.459], [3.556, 10.115, 3.209], [8.101, 5.629, 1.775], [8.694, 3.081, 0.736], [0.318, 5.086, 7.369], [1.773, 8.986, 5.354], [7.698, 2.335, 3.849], [0.817, 9.305, 9.798], [7.453, 9.997, 1.315], [3.409, 1.936, 8.797], [10.102, 10.245, 7.159], [5.844, 6.584, 5.578], [3.121, 6.775, 6.343], [5.822, 4.366, 3.438], [6.801, 7.63, 10.322], [2.42, 2.884, 0.84]], "Zr": [[10.229, 4.126, 3.094], [6.664, 9.514, 4.296], [4.669, 1.784, 5.169], [3.512, 8.032, 0.362]]}}, "structure_relaxed_by_dft": {"cubic_cell_side_angstrom": 10.455, "positions_angstrom": {"Al": [[9.731, 6.356, 10.168], [4.75, 0.763, 0.964], [2.958, 4.765, 4.048], [9.824, 7.482, 5.899], [8.258, 5.325, 5.151], [5.739, 0.456, 8.353], [7.573, 8.191, 7.343], [7.549, 0.776, 6.485], [5.536, 3.006, 0.074], [8.83, 0.727, 9.536], [2.537, 3.755, 6.803], [9.958, 2.628, 5.888], [1.842, 7.104, 3.429], [5.111, 5.632, 1.351], [0.587, 2.13, 8.862]], "N": [[9.312, 1.219, 6.82], [3.161, 0.88, 7.473], [2.885, 8.491, 6.566], [1.289, 2.839, 2.088], [8.143, 6.8, 0.55], [9.394, 4.624, 1.102], [8.691, 3.544, 4.746], [7.668, 0.858, 4.614], [0.058, 0.086, 8.837], [2.086, 1.934, 9.91], [0.671, 3.362, 7.266], [7.758, 8.893, 2.545], [4.924, 1.487, 9.644], [5.334, 7.238, 0.64], [6.624, 4.906, 2.07], [3.794, 9.847, 1.576], [4.774, 10.356, 4.336], [8.765, 6.097, 3.328], [6.023, 2.773, 3.829], [2.187, 9.096, 3.657], [3.347, 3.479, 5.225], [9.747, 5.71, 6.212], [3.508, 3.635, 8.33]], "O": [[8.819, 8.307, 4.736], [0.301, 0.401, 3.06], [4.321, 4.917, 2.892], [0.02, 8.085, 2.64], [0.583, 2.538, 4.485], [10.377, 5.418, 8.88], [0.909, 7.63, 5.111], [2.487, 4.448, 0.332], [7.339, 6.718, 6.278], [9.399, 8.684, 7.199], [7.04, 7.442, 8.751], [2.357, 9.164, 9.168], [2.612, 7.141, 1.822], [0.09, 7.89, 9.865], [3.238, 6.45, 9.292], [1.153, 9.688, 0.899], [6.304, 5.176, 4.822], [4.054, 2.485, 1.291], [3.096, 6.477, 4.713], [6.942, 9.493, 6.397], [1.355, 5.343, 3.441], [8.617, 2.549, 2.359], [4.942, 4.64, 10.307], [0.836, 10.106, 6.039], [6.348, 0.665, 1.728], [4.669, 6.35, 6.683], [2.785, 1.148, 3.627], [4.797, 9.396, 8.403], [9.586, 2.368, 9.94], [5.9, 1.478, 6.823], [8.8, 0.216, 0.721], [5.643, 7.703, 4.498], [7.246, 2.958, 0.086], [1.999, 5.628, 6.934], [7.495, 0.416, 8.483], [6.798, 9.264, 0.029]], "Si": [[3.305, 9.667, 7.828], [1.29, 1.692, 3.3], [8.89, 7.84, 3.184], [3.455, 4.882, 9.512], [0.867, 9.483, 2.463], [3.565, 10.124, 3.214], [8.099, 5.636, 1.768], [8.7, 3.081, 0.738], [0.309, 5.082, 7.373], [1.78, 8.994, 5.363], [7.703, 2.333, 3.859], [0.817, 9.306, 9.803], [7.462, 10.002, 1.316], [3.42, 1.941, 8.805], [10.11, 10.257, 7.168], [5.852, 6.591, 5.582], [3.126, 6.778, 6.352], [5.82, 4.36, 3.437], [6.795, 7.636, 10.33], [2.425, 2.888, 0.837]], "Zr": [[10.226, 4.13, 3.091], [6.683, 9.521, 4.285], [4.656, 1.79, 5.187], [3.513, 8.037, 0.364]]}}, "run_times": ["melt and quench on the learned potential PET-MAD-S 1.6 (with VASP's single points, to correct its pressure), 6 runs (98 to 103 atoms): 4,060 to 6,754 s each on 4 vCPUs (AMD EPYC, Intel Xeon).", "r²SCAN+rVV10 relaxation in VASP, 6 runs (98 to 103 atoms): 163 to 332 s each on 16 vCPUs (AMD EPYC, Intel Xeon).", "r²SCAN response to a field in VASP, 4 runs (98 to 103 atoms): 1,233 to 1,425 s each on 16 vCPUs (AMD EPYC).", "r²SCAN+rVV10 force constants in VASP, 4 runs (98 to 103 atoms): 550 to 678 s each on 16 vCPUs (AMD EPYC).", "r²SCAN+rVV10 elastic constants in VASP, 6 runs (98 to 103 atoms): 536 to 853 s each on 16 vCPUs (AMD EPYC, Intel Xeon).", "HSE06 levels in VASP, 4 runs (98 to 103 atoms): 96 to 157 s each on 16 vCPUs (AMD EPYC, Intel Xeon).", "r²SCAN optical spectrum in VASP, 4 runs (98 to 103 atoms): 351 to 650 s each on 16 vCPUs (AMD EPYC, Intel Xeon)."]}